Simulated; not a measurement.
{"formula": "TlInSe2", "space_group": "I4/mcm", "property": "the elastic constants, and the bulk, shear and Young's moduli, in a hybrid", "method": {"name": "small strains in a hybrid, starting from the crystal as relaxed in r²SCAN0", "program": "dft", "run_in": "r²SCAN0", "as_run": ["The DFT code strained the relaxed crystal in r²SCAN0. Its stresses are corrected for a coarse k-mesh by runs of r²SCAN."], "by_quantity": ["bulk modulus: r²SCAN0, Hill's mean"], "in_general": "The crystal is strained slightly along each independent direction, in the hybrid that relaxed it and its own magnetic order. Each cell's atoms are relaxed on a coarse k-mesh, and r²SCAN's change of stress on a fine one corrects for that, except in a magnetic or correlated insulator, or where a strain nearly closes r²SCAN's gap. The moduli are Hill's means at 0 K. The DFT code relaxes the crystal and each strained cell's atoms, and gives the stresses. Our own scripts combine them and fit the constants."}, "notes": ["The DFT code strained the relaxed crystal in r²SCAN0. Its stresses are corrected for a coarse k-mesh by runs of r²SCAN."], "structure": {"cell": {"a": 8.163, "c": 6.876}, "sites": [["Tl", "4a", 0, 0, 0.25], ["In", "4b", 0, 0.5, 0.25], ["Se", "8h", 0.1694, 0.6694, 0]], "relaxed_in": "r²SCAN0", "starting_structure": "a measured one from the Crystallography Open Database"}, "values": {"bulk_modulus_in_GPa": 29, "shear_modulus_in_GPa": 15, "Young's_modulus_in_GPa": 38}, "notes_on_the_results": {"notes": ["Elastic constants in GPa (atoms relaxed under strains of about 1%, x along a and y in the plane of a and b): C₁₁ = 44.7, C₁₂ = 16.4, C₁₃ = 14.6, C₃₃ = 85.8, C₄₄ = 11.9, C₆₆ = 11.5.", "A polycrystal, by Hill's mean: bulk modulus 28.6 GPa, shear modulus 14.7 GPa, Young's modulus 37.8 GPa, Poisson's ratio 0.28.", "Held at the hybrid's lattice and not its own, and with its atoms relaxed, r²SCAN gives a bulk modulus of 29.1 GPa and a shear modulus of 14.4 GPa."]}, "run_times": {"this_calculation": ["r²SCAN relaxation in a fixed cell for the elastic constants, 3 runs (8 atoms, 5×5×5 k-mesh): from 23 s (4 steps) to 42 s (5 steps) on 4 vCPUs (AMD EPYC), summing to 1.7 min.", "r²SCAN relaxation in a fixed cell for the elastic constants, 2 runs (8 atoms, 5×5×5 k-mesh): 37 s (7 steps) and 41 s (8 steps) on 16 vCPUs (Intel Xeon).", "r²SCAN0 relaxation in a fixed cell for the elastic constants, 4 runs (8 atoms, 3×3×3 k-mesh): from 62 s (3 steps) to 3.2 min (7 steps) on 16 vCPUs, summing to 8.5 min.", "r²SCAN single point for the elastic constants, 8 runs (8 atoms): from 3 s (3×3×3 k-mesh) to 7 s (5×5×5 k-mesh) on 4 vCPUs (AMD EPYC), summing to 37 s.", "Together these used 2.8 vCPU-hours."]}}